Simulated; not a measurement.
{"series": "Dopants on 6.25% of the Zn sites of ZnTe (1.1×10²¹ cm⁻³)", "what_changes": "the dopant", "about": "These values are gathered from the members' own records, and the series may have further members that aren't given here. A pair of members is compared in the methods that have both. The methods disagree on it if two put it in opposite orders, each by more than any stated margin, and it's otherwise too close to tell if one is within that margin. Signs are counted likewise. A percentage is null where the mean size is within the margin. Agreement between methods doesn't show that they're right.", "quantities": [{"quantity": "free electrons for each dopant, with holes negative", "methods_and_checks": ["Plane-wave PAW calculations in VASP 6.6.1 (our patched build) of ordered supercells with the undoped lattice, on r²SCAN's structures (with rVV10 in a layered host), with no spin–orbit coupling. Our own script unfolds their bands onto the host's."], "agreement": {"margin": 0.15, "all methods": {"on_each_pair's_order": {"agree": 3, "disagree": 0, "too_close_to_tell": 3}}, "HSE06 against TASK": {"on_each_pair's_order": {"agree": 3, "disagree": 0, "too_close_to_tell": 3}, "mean_difference": 0.0, "mean_absolute_difference_as_percent_of_the_mean_size": 0.0}, "r²SCAN against TASK": {"on_each_pair's_order": {"agree": 3, "disagree": 0, "too_close_to_tell": 3}, "mean_difference": 0.0, "mean_absolute_difference_as_percent_of_the_mean_size": 0.0}, "LAK against TASK": {"on_each_pair's_order": {"agree": 3, "disagree": 0, "too_close_to_tell": 3}, "mean_difference": 0.0, "mean_absolute_difference_as_percent_of_the_mean_size": 0.0}}}, {"quantity": "the change in the gap between the host's band edges, at the undoped lattice, in eV", "methods_and_checks": ["Plane-wave PAW calculations in VASP 6.6.1 (our patched build) of ordered supercells with the undoped lattice, on r²SCAN's structures (with rVV10 in a layered host), with no spin–orbit coupling. Our own script unfolds their bands onto the host's. None of these functionals has the carriers' dynamical screening, which narrows a real doped crystal's gap, and only the hybrid has part of their exchange. The gap's narrowing by carriers missed our check: for Si in β-Ga₂O₃ and Zn in GaAs, HSE06 gave only about 12% of that inferred from measurements, and the meta-GGAs about 5%. For 11 isovalent dopants in tetrahedral hosts and In₂O₃, HSE06's change of gap, with the lattice free, always had the measured sign, and a median error of 0.02 eV, or 18% (15 to 34% in the meta-GGAs). It missed our check on the differences between one host's dopants. The array's shape matters. For 147 dopants in two shapes of cell, scaled to one concentration, r²SCAN's change of gap differed by a median of 0.012 eV (28% of it), and for one in ten by over 0.04 eV, or more than its own size. The edges are the host's own, at Γ and at Γ, and each is the mean of any states that the dopant splits, at one k-point of the cell. Its own states, a split-off one or another valley may lie further into the gap."], "agreement": {"margin": 0.01, "all methods": {"on_each_pair's_order": {"agree": 6, "disagree": 0}}, "r²SCAN against HSE06": {"on_each_pair's_order": {"agree": 6, "disagree": 0}, "mean_difference": 0.0177, "mean_absolute_difference_as_percent_of_the_mean_size": 38.8}, "TASK against HSE06": {"on_each_pair's_order": {"agree": 6, "disagree": 0}, "mean_difference": 0.0138, "mean_absolute_difference_as_percent_of_the_mean_size": 54.2}, "LAK against HSE06": {"on_each_pair's_order": {"agree": 6, "disagree": 0}, "mean_difference": -0.00125, "mean_absolute_difference_as_percent_of_the_mean_size": 31.9}}}, {"quantity": "the change in the gap once the lattice is free, in eV", "methods_and_checks": ["Plane-wave PAW calculations in VASP 6.6.1 (our patched build) of ordered supercells with the undoped lattice, on r²SCAN's structures (with rVV10 in a layered host), with no spin–orbit coupling. Our own script unfolds their bands onto the host's. None of these functionals has the carriers' dynamical screening, which narrows a real doped crystal's gap, and only the hybrid has part of their exchange. The gap's narrowing by carriers missed our check: for Si in β-Ga₂O₃ and Zn in GaAs, HSE06 gave only about 12% of that inferred from measurements, and the meta-GGAs about 5%. For 11 isovalent dopants in tetrahedral hosts and In₂O₃, HSE06's change of gap, with the lattice free, always had the measured sign, and a median error of 0.02 eV, or 18% (15 to 34% in the meta-GGAs). It missed our check on the differences between one host's dopants. The array's shape matters. For 147 dopants in two shapes of cell, scaled to one concentration, r²SCAN's change of gap differed by a median of 0.012 eV (28% of it), and for one in ten by over 0.04 eV, or more than its own size. The edges are the host's own, at Γ and at Γ, and each is the mean of any states that the dopant splits, at one k-point of the cell. Its own states, a split-off one or another valley may lie further into the gap. To that is added the undoped host's change of gap, in r²SCAN, under the strain that would free the doped cell."], "agreement": {"margin": 0.01, "all methods": {"on_each_pair's_order": {"agree": 4, "disagree": 1, "too_close_to_tell": 1}}, "r²SCAN against HSE06": {"on_each_pair's_order": {"agree": 4, "disagree": 0, "too_close_to_tell": 2}, "mean_difference": 0.0175, "mean_absolute_difference_as_percent_of_the_mean_size": 32.7}, "TASK against HSE06": {"on_each_pair's_order": {"agree": 4, "disagree": 1, "too_close_to_tell": 1}, "mean_difference": 0.0135, "mean_absolute_difference_as_percent_of_the_mean_size": 45.8}, "LAK against HSE06": {"on_each_pair's_order": {"agree": 4, "disagree": 1, "too_close_to_tell": 1}, "mean_difference": -0.0015, "mean_absolute_difference_as_percent_of_the_mean_size": 27.5}}}, {"quantity": "the Fermi level's depth into the valence band, in eV", "methods_and_checks": ["Plane-wave PAW calculations in VASP 6.6.1 (our patched build) of ordered supercells with the undoped lattice, on r²SCAN's structures (with rVV10 in a layered host), with no spin–orbit coupling. Our own script unfolds their bands onto the host's. The rise of the absorption edge, or of the Fermi level over the valence edge, missed our check: for 10 donors in oxides and GaN, HSE06's was always above the measured one, by a median of 0.24 eV, or 82%, and the meta-GGAs' by 0.23 to 0.29 eV. It had the right order in 39 of the 41 pairs of one lab's samples that differ by over 0.05 eV. Between two shapes of cell, for 120 donors and acceptors in r²SCAN, the dopant's effect on the Fermi level differed by a median of 0.006 eV (2% of its depth), and for one in ten by over 0.04 eV (9%). Its effect on the mass differed by under 4% of the mass for nine in ten."], "agreement": {"margin": 0.03, "all methods": {"on_each_pair's_order": {"agree": 0, "disagree": 0, "too_close_to_tell": 3}}, "r²SCAN against HSE06": {"on_each_pair's_order": {"agree": 0, "disagree": 0, "too_close_to_tell": 3}, "mean_difference": -0.014, "mean_absolute_difference_as_percent_of_the_mean_size": 6.1}, "TASK against HSE06": {"on_each_pair's_order": {"agree": 0, "disagree": 0, "too_close_to_tell": 3}, "mean_difference": -0.013, "mean_absolute_difference_as_percent_of_the_mean_size": 5.7}, "LAK against HSE06": {"on_each_pair's_order": {"agree": 0, "disagree": 0, "too_close_to_tell": 3}, "mean_difference": -0.0137, "mean_absolute_difference_as_percent_of_the_mean_size": 6.0}}}, {"quantity": "the holes' optical mass, in free electron masses", "methods_and_checks": ["Plane-wave PAW calculations in VASP 6.6.1 (our patched build) of ordered supercells with the undoped lattice, on r²SCAN's structures (with rVV10 in a layered host), with no spin–orbit coupling. Our own script unfolds their bands onto the host's. The masses missed our check against measured plasma energies: for 10 pairs of host and dopant, HSE06's median error was 32%, and the meta-GGAs' 19 to 34%. In HSE06, Mo in In₂O₃ got no mass, and counts as a miss. P in Ge was within 1%, Sn in In₂O₃ about 10% too light, C in GaAs 45% too heavy, and Nb in SrTiO₃ 65% too light. Two labs' masses for Al in ZnO themselves differ by a factor of 1.8. Between two shapes of cell, for 120 donors and acceptors in r²SCAN, the dopant's effect on the Fermi level differed by a median of 0.006 eV (2% of its depth), and for one in ten by over 0.04 eV (9%). Its effect on the mass differed by under 4% of the mass for nine in ten."], "agreement": {"margin": 0.05, "all methods": {"on_each_pair's_order": {"agree": 1, "disagree": 0, "too_close_to_tell": 2}}, "r²SCAN against HSE06": {"on_each_pair's_order": {"agree": 2, "disagree": 0, "too_close_to_tell": 1}, "mean_difference": 0.0277, "mean_absolute_difference_as_percent_of_the_mean_size": 4.9}, "TASK against HSE06": {"on_each_pair's_order": {"agree": 1, "disagree": 0, "too_close_to_tell": 2}, "mean_difference": 0.033, "mean_absolute_difference_as_percent_of_the_mean_size": 5.9}, "LAK against HSE06": {"on_each_pair's_order": {"agree": 2, "disagree": 0, "too_close_to_tell": 1}, "mean_difference": 0.033, "mean_absolute_difference_as_percent_of_the_mean_size": 5.9}}}, {"quantity": "the holes' optical mass over that of the undoped host's rigid bands with as many, less one, in %", "methods_and_checks": ["Plane-wave PAW calculations in VASP 6.6.1 (our patched build) of ordered supercells with the undoped lattice, on r²SCAN's structures (with rVV10 in a layered host), with no spin–orbit coupling. Our own script unfolds their bands onto the host's. Between two shapes of cell, for 120 donors and acceptors in r²SCAN, the dopant's effect on the Fermi level differed by a median of 0.006 eV (2% of its depth), and for one in ten by over 0.04 eV (9%). Its effect on the mass differed by under 4% of the mass for nine in ten."], "agreement": {"margin": 8.0, "all methods": {"on_each_pair's_order": {"agree": 2, "disagree": 0, "too_close_to_tell": 1}}, "r²SCAN against HSE06": {"on_each_pair's_order": {"agree": 2, "disagree": 0, "too_close_to_tell": 1}, "mean_difference": 3.33, "mean_absolute_difference_as_percent_of_the_mean_size": null}, "TASK against HSE06": {"on_each_pair's_order": {"agree": 2, "disagree": 0, "too_close_to_tell": 1}, "mean_difference": 5.67, "mean_absolute_difference_as_percent_of_the_mean_size": null}, "LAK against HSE06": {"on_each_pair's_order": {"agree": 2, "disagree": 0, "too_close_to_tell": 1}, "mean_difference": 3.33, "mean_absolute_difference_as_percent_of_the_mean_size": null}}}, {"quantity": "the rise of the vertical absorption edge with holes, at the undoped lattice, in eV", "methods_and_checks": ["Plane-wave PAW calculations in VASP 6.6.1 (our patched build) of ordered supercells with the undoped lattice, on r²SCAN's structures (with rVV10 in a layered host), with no spin–orbit coupling. Our own script unfolds their bands onto the host's. None of these functionals has the carriers' dynamical screening, which narrows a real doped crystal's gap, and only the hybrid has part of their exchange. The rise of the absorption edge, or of the Fermi level over the valence edge, missed our check: for 10 donors in oxides and GaN, HSE06's was always above the measured one, by a median of 0.24 eV, or 82%, and the meta-GGAs' by 0.23 to 0.29 eV. It had the right order in 39 of the 41 pairs of one lab's samples that differ by over 0.05 eV."], "agreement": {"margin": 0.03, "all methods": {"on_each_pair's_order": {"agree": 3, "disagree": 0}}, "r²SCAN against HSE06": {"on_each_pair's_order": {"agree": 3, "disagree": 0}, "mean_difference": -0.00667, "mean_absolute_difference_as_percent_of_the_mean_size": 4.9}, "TASK against HSE06": {"on_each_pair's_order": {"agree": 3, "disagree": 0}, "mean_difference": -0.0297, "mean_absolute_difference_as_percent_of_the_mean_size": 9.0}, "LAK against HSE06": {"on_each_pair's_order": {"agree": 3, "disagree": 0}, "mean_difference": -0.0293, "mean_absolute_difference_as_percent_of_the_mean_size": 7.1}}}, {"quantity": "the lattice's mean linear strain over the dopants' density, in Å³", "methods_and_checks": [{"for": ["Li", "Na", "Cu", "Ga", "In"], "about": "r²SCAN in VASP 6.6.1 (our patched build): the stress of an ordered supercell, relaxed at the undoped lattice, over the host's stiffness. Against measured lattices, for 17 dopants in Si, Ge, diamond, GaAs, GaSb and two oxides, the median error in the strain over the dopants' density was 0.25 Å³, or 9%, with every sign right, which passed our check. In those oxides, Nb's in SrTiO₃ was 1% too large, and Sn's in In₂O₃ 37% too small. It has no layered host."}, {"for": ["Al"], "about": "r²SCAN in VASP 6.6.1 (our patched build): the stress of an ordered supercell, relaxed at the undoped lattice, over the host's stiffness. Against measured lattices, for 17 dopants in Si, Ge, diamond, GaAs, GaSb and two oxides, the median error in the strain over the dopants' density was 0.25 Å³, or 9%, with every sign right, which passed our check. In those oxides, Nb's in SrTiO₃ was 1% too large, and Sn's in In₂O₃ 37% too small. It has no layered host. "}]}, {"quantity": "the scattering potential for holes, in eV Å³", "methods_and_checks": ["Plane-wave PAW calculations in VASP 6.6.1 (our patched build) of ordered supercells with the undoped lattice, on r²SCAN's structures (with rVV10 in a layered host), with no spin–orbit coupling. Our own script unfolds their bands onto the host's. The array folds host states near the valence edge onto each other, and the dopant's self-consistent potential mixes them. The scattering potential is the root-mean-square matrix element between those that first become nearly level, about 0.23 eV from the edge and 0.73 Å⁻¹ apart, times the cell's volume. Where a second band is nearly level at the same wavevector, the mean includes the element with it too, which may be zero by symmetry. In the Born approximation the rate of scattering between them goes as its square. It isn't a mobility, and says nothing of scattering between other states. It's left out where the dopant mixes them strongly with further levels. It hasn't been checked against measurements."], "agreement": {"margin": 10.0, "all methods": {"on_each_pair's_order": {"agree": 3, "disagree": 0}}, "r²SCAN against HSE06": {"on_each_pair's_order": {"agree": 3, "disagree": 0}, "mean_difference": 6.67, "mean_absolute_difference_as_percent_of_the_mean_size": 9.4}, "TASK against HSE06": {"on_each_pair's_order": {"agree": 3, "disagree": 0}, "mean_difference": 13.0, "mean_absolute_difference_as_percent_of_the_mean_size": 19.3}, "LAK against HSE06": {"on_each_pair's_order": {"agree": 3, "disagree": 0}, "mean_difference": 5.67, "mean_absolute_difference_as_percent_of_the_mean_size": 10.8}}}, {"quantity": "the gap between the cell's own filled and empty bands, at the undoped lattice, in eV", "methods_and_checks": ["Plane-wave PAW calculations in VASP 6.6.1 (our patched build) of ordered supercells with the undoped lattice, on r²SCAN's structures (with rVV10 in a layered host), with no spin–orbit coupling. Our own script unfolds their bands onto the host's. It's over the k-points that were run, and counts the dopant's own bands. It's negative where they overlap, and isn't given where the carriers are clearly free or a band is partly filled."], "agreement": {"margin": 0.01, "all methods": {"on_each_pair's_order": {"agree": 0, "disagree": 1}}, "r²SCAN against HSE06": {"on_each_pair's_order": {"agree": 1, "disagree": 0}, "mean_difference": -0.314, "mean_absolute_difference_as_percent_of_the_mean_size": 179.7}, "TASK against HSE06": {"on_each_pair's_order": {"agree": 0, "disagree": 1}, "mean_difference": 0.0555, "mean_absolute_difference_as_percent_of_the_mean_size": 31.8}, "LAK against HSE06": {"on_each_pair's_order": {"agree": 0, "disagree": 1}, "mean_difference": -0.0455, "mean_absolute_difference_as_percent_of_the_mean_size": 26.1}}}]}